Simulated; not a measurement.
{"formula": "Bi2Sb2Te3Se3", "space_group": "R3m", "property": "large polarons", "method": {"name": "r²SCAN+rVV10, by Fröhlich's model and Feynman's solution of it, from the band masses, the Born charges and the vibrations at Γ, with the response to a field in r²SCAN", "program": "dft", "known_error": "In our tests on six simple semiconductors and halides, the electrons' coupling lay within 20% of the value that follows from measurements in five (listed by Devreese, arXiv:cond-mat/0004497) and was half of it in CuCl (whose measured phonon we took from memory), and holes, edges of d or f bands and compounds of Pb, Bi or Po weren't tested."}, "notes": ["Masses are in electron masses, at the polar phonons' energy from each band edge, and α is the Fröhlich coupling. The model leaves out short-range forces, which can trap a carrier whatever its α.", "The remaining notes are on the crystal's structure and ground state.", "The ground state's two gaps alone don't show whether spin–orbit coupling has inverted the bands.", "Without spin–orbit coupling, the gap in r²SCAN+rVV10 of a compound of Pb, Bi or Po can be far wider than the real one, as it is in PbTe and Bi₂Te₃.", "With spin–orbit coupling a gap in r²SCAN+rVV10 is usually too narrow, unless the bands are inverted, so it needn't be nearer the real one than the gap without."], "caution": "Some of these results are doubtful; see the notes after them.", "values": {"electron_frohlich_coupling": 0.358, "electron_polaron_binding_meV": 6.2, "electron_polaron_mass_m_e": 0.19, "hole_frohlich_coupling": 0.484, "hole_polaron_binding_meV": 8.5, "hole_polaron_mass_m_e": 0.34, "mean_longitudinal_polar_phonon_meV": 17}, "structure": {"cell": {"a": 4.212, "c": 60.521}, "sites": [["Bi", "3a", 0, 0, 0], ["Bi", "3a", 0, 0, 0.4959], ["Sb", "3a", 0, 0, 0.1018], ["Sb", "3a", 0, 0, 0.6058], ["Te", "3a", 0, 0, 0.1924], ["Te", "3a", 0, 0, 0.4069], ["Te", "3a", 0, 0, 0.9106], ["Se", "3a", 0, 0, 0.3023], ["Se", "3a", 0, 0, 0.6919], ["Se", "3a", 0, 0, 0.7984]], "relaxed_in": "r²SCAN+rVV10", "starting_structure": "a calculated one from the Materials Project"}, "ground_state": {"method": "r²SCAN+rVV10", "program": "dft", "energy_above_hull_meV_per_atom": 2, "magnetic_order": "none"}, "notes_on_the_results": {"notes": ["ε∞ is 22.66 and ε₀ is 80.0, and 1/ε∞ − 1/ε₀, as a mean over directions, is 0.0300. The longitudinal polar modes that screen most lie between 13 and 20 meV.", "Electrons, at Γ: the conductivity mass is 0.18, and α uses ⟨√m⟩² = 0.18. Summed over the polar modes, α is 0.36, and with a mean phonon of 17 meV the length √(ħ/2mω) is 35.2 Å. The polaron is bound by 6.2 meV, and its mass is 0.19.", "Holes, at Γ: the conductivity mass is 0.31, and α uses ⟨√m⟩² = 0.33. Summed over the polar modes, α is 0.48, and with a mean phonon of 17 meV the length √(ħ/2mω) is 25.9 Å. The polaron is bound by 8.5 meV, and its mass is 0.34.", "Spin–orbit coupling is left out. Where an edge is made of the levels of Bi or Sb or Te or Se, other than s levels, it can change that carrier's mass severalfold, and the other values change with the mass.", "The lowest vibration at Γ, at 15 cm⁻¹, is too near zero to tell whether the crystal would distort.", "With so narrow a calculated gap, ε∞ and a light band's mass can be far off, and the polarons' values with them.", "Spin–orbit coupling more than halves the gap in r²SCAN+rVV10, so these values, which leave it out, may be far off."]}, "run_times": {"this_property": ["r²SCAN+rVV10 finite-difference Γ-point phonons with their ground state (10 atoms, 169 k-points): 3.9 min on 16 vCPUs (Intel Xeon).", "r²SCAN DFPT permittivity and Born charges with their ground state (10 atoms, 169 k-points, further k-points of its own for the field's response): 7.4 min on 4 vCPUs (Intel Xeon 6975P-C).", "r²SCAN+rVV10 single point with band energies (10 atoms, 100 k-points, bands at 56 k-points): 14 s on 16 vCPUs (AMD EPYC).", "Together these used 96 vCPU-minutes."]}}